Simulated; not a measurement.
{"formula": "Am2ReO5", "space_group": "I4/m", "property": "band gap", "method": {"name": "HSE06, without phonons or spin–orbit coupling", "program": "our DFT code", "known_error": "We have no test on such magnets, and in our tests on four magnetic dioxides of actinides HSE06 missed the measured gap by 0.3 eV on average."}, "notes": ["With americium this gap may depend on the code: in our one test, of its diiodide, VASP's was 0.4 eV narrower than our DFT code's.", "HSE06's band edges were sought on its k-mesh, at points where the ground state's bands lie at or near their edges, and where its own levels pointed to a narrower gap. So a place that symmetry doesn't fix is usually taken from those bands, and is only rough.", "HSE06 with spin–orbit coupling isn't set up here for magnets.", "Spin–orbit coupling, which is left out, splits a partly filled f shell, and may change this gap markedly.", "Coordinates of k are in the reciprocal axes of the conventional cell.", "The remaining notes are on the crystal's structure and ground state.", "Nearly all the compounds of Am from which the hull is built are copies of like elements' compounds, so a missing competing phase is likelier than usual.", "A partly filled 5f shell has several states in r²SCAN, and a calculation can end in one that is up to 0.1 eV per atom above the lowest, with another gap and another ranking of the magnetic orders. In our tests against measurement, r²SCAN bound trivalent americium too weakly, by about 0.8 eV for each Am atom, and tetravalent by 0.4. So it can make americium divalent where it really isn't.", "The ground state's moments on americium are the spins alone, without the orbital moments that spin–orbit coupling brings. In trivalent americium, the usual kind, the orbital moment cancels the spin, so americium may really have no moment.", "r²SCAN puts the filled 5f levels of americium too high and the empty ones too low, so the real gap may be much wider than r²SCAN's, as it was by 1.5 to 2 eV in our tests of three dioxides.", "The ground state's two gaps alone don't show whether spin–orbit coupling has inverted the bands.", "r²SCAN can choose the wrong magnetic order, or give one to a crystal that really has none."], "structure": {"cell": {"a": 8.751, "c": 5.822}, "sites": [["Am", "8h", 0.1029, 0.3158, 0], ["Re", "4e", 0, 0, 0.3086], ["O", "4d", 0, 0.5, 0.25], ["O", "16i", 0.0989, 0.8086, 0.2417]], "relaxed_in": "r²SCAN", "starting_structure": "a guess, made by putting other elements into another crystal's structure, with its cell estimated from like compounds, by learned potentials and a fit to DFT's volumes"}, "values": {"band_gap_eV": 1.78, "gap_type": "indirect", "valence_top_at": "near k = (0, 0, 0.32)", "conduction_bottom_at": "near k = (0.5, 0.5, 0.5)", "least_direct_gap_eV": 1.85, "least_direct_gap_at": "near k = (0.5, 0.5, 0.5)", "band_gap_with_spin_orbit_eV": null}, "ground_state": {"method": "r²SCAN", "program": "our DFT code", "energy_above_hull_meV_per_atom": 0, "band_gap_eV": 0.65, "band_gap_with_spin_orbit_eV": 0.31, "magnetic_order": "antiferromagnetic"}, "run_times": {"this_property": ["Our DFT code, HSE06 single point with band energies, 2 runs (16 atoms, 45 k-points, bands at 10 k-points, spin-polarised): 5.6 to 7.5 min each on 16 vCPUs.", "Our DFT code, PBEsol+U single point, 2 runs (16 atoms, 16 k-points, spin-polarised): 18 to 19 s each on 4 vCPUs (Intel Xeon).", "Our DFT code, PBEsol+U search for the lowest filling of the orbitals (16 atoms, 16 k-points, spin-polarised, light settings): 90 s on 4 vCPUs (Intel Xeon).", "Together these used 3.6 vCPU-hours."]}}